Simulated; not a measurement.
{"formula": "PtO2", "space_group": "P6_3mc", "property": "electric field gradients and quadrupole couplings", "method": {"name": "r²SCAN+rVV10", "program": "dft", "known_error": "In our tests on 74 crystals, 83 quadrupole couplings of various elements lay typically 10% from the measured ones, and within 25% four times in five, though small ones can be far off."}, "notes": ["The gradients are for atoms at rest. Vzz is the tensor's principal value of largest size. A coupling is the size of eQVzz/h, for the isotope's tabulated quadrupole moment Q (Stone, IAEA, INDC(NDS)-0833, 2021). A site's number counts its element's sites in the structure's order.", "Spin–orbit coupling is left out, which can move the gradients at and beside Pt. In our tests it moved some heavy elements' by next to nothing, and Bi's in Bi₂Se₃ by over half.", "The remaining notes are on the crystal's structure and ground state.", "In our tests on compounds of Rh, Ir, Pd, Pt or Au with oxygen or a halogen, the gap in r²SCAN+rVV10 was typically 30 to 50% narrower than HSE06's, which may itself be too wide."], "structure": {"cell": {"a": 3.118, "c": 8.246}, "sites": [["Pt", "2b", "1/3", "2/3", 0], ["O", "2a", 0, 0, 0.1133], ["O", "2b", "1/3", "2/3", 0.387]], "relaxed_in": "r²SCAN+rVV10", "starting_structure": "a calculated one from the Materials Project"}, "values": {"sites": {"Pt": {"Vzz_1e21_V_per_m2": null}, "O1": {"Vzz_1e21_V_per_m2": -8.09, "asymmetry": 0.0, "Vzz_axis": "along c", "isotope": "17O", "quadrupole_coupling_size_MHz": 5.01, "highest_NQR_line_MHz": 1.5}, "O2": {"Vzz_1e21_V_per_m2": -8.23, "asymmetry": 0.0, "Vzz_axis": "along c", "isotope": "17O", "quadrupole_coupling_size_MHz": 5.1, "highest_NQR_line_MHz": 1.53}}}, "ground_state": {"method": "r²SCAN+rVV10", "program": "dft", "energy_above_hull_meV_per_atom": 73, "magnetic_order": "none"}, "notes_on_the_results": {"notes": ["In 10²¹ V/m², Vzz comes out as −1.69 (asymmetry 0.00) at Pt. That isn't given as a value, since it's what is left of large parts that cancel, on which our codes have disagreed.", "By Löwdin's projections, O1's p orbital along the axis of Vzz holds 1.73 electrons, and the two across it 1.54 each on average; O2's p orbital along the axis of Vzz holds 1.73 electrons, and the two across it 1.54 each on average. These counts move charge from anions to cations, so they compare only between sites with like neighbours, and to about 0.03 electron. In our tests an imbalance of under 0.2 electron followed the gradient poorly.", "The remaining notes are on the crystal's structure and ground state.", "The crystal lies 73 meV per atom above another structure of this formula, a measured one (COD 1530633) in space group Pnnm."]}, "run_times": {"this_property": ["r²SCAN+rVV10 single point with electric field gradients (6 atoms, 720 k-points): 8 s on 4 vCPUs (AMD EPYC).", "r²SCAN+rVV10 single point (6 atoms, 720 k-points): 8 s on 4 vCPUs (AMD EPYC).", "Together these used 64 vCPU-seconds."]}}